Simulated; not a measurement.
{"formula": "NiPd5", "space_group": "P4/mmm", "property": "orbital make-up of the electronic states", "method": {"name": "r²SCAN, with Löwdin's projections of the states", "program": "our DFT code", "known_error": "In our tests on 61 crystals, our DFT code and VASP agreed within 0.05 eV on a centre and 1 point on a share nine times in ten, but another choice of orbitals often changes a share by 10 to 60% of itself, and typically moves a centre by 0.1 eV, or by 0.3 for an early metal's d and 0.7 for a metal's p."}, "notes": ["Our DFT code projects the states on free atoms' orbitals, made orthogonal by Löwdin's method, and our own script averages over energy, so counts and shares are approximate.", "A shell's centre is the mean energy of the middle 80% of its filled states, over all its element's atoms, and its marks are the means around their 10% and 90% points. Its count includes its share of the bonds, so a formally empty shell has one too.", "Energies are from the Fermi level, and states are counted down to −12 eV. A shell may have gaps between its marks, so its centre is a mean and needn't be a level. Weight in a distant band can pull a mark far out, and the centre too.", "Densities of states are of both spins, and are converged to about 5%, except beside narrow peaks and in dips. Those at the Fermi level are averaged over about 0.1 eV, so beside a steep edge they take in its tail.", "The rest of the states lies in shells that aren't named, such as most elements' outer s, or in no orbital, as between the atoms. Most metals' empty p shells aren't projected on, so their neighbours' counts and shares take in part of that weight.", "The remaining notes are on the crystal's structure and ground state.", "r²SCAN can give a metal moments that are too large, or that the real one lacks, and can choose the wrong order."], "structure": {"cell": {"a": 2.748, "c": 11.352}, "sites": [["Ni", "1a", 0, 0, 0], ["Pd", "1d", 0.5, 0.5, 0.5], ["Pd", "2g", 0, 0, 0.3253], ["Pd", "2h", 0.5, 0.5, 0.1484]], "relaxed_in": "r²SCAN", "starting_structure": "a calculated one from the Alexandria database"}, "values": {"filled_shells": {"Ni 3d": {"electrons_per_atom": 8.7, "centre_eV": -2.18, "lower_mark_eV": -4.3, "upper_mark_eV": -0.6}, "Pd 4d": {"electrons_per_atom": 9.3, "centre_eV": -2.68, "lower_mark_eV": -4.7, "upper_mark_eV": -0.6}}, "states_at_the_fermi_level_per_eV_per_atom": 1.12, "mean_states_per_eV_per_atom_in_ranges_from_the_fermi_level": {"−1.5 to 0 eV": 1.79, "−0.3 to 0 eV": 1.33, "0 to 0.3 eV": 0.97, "0 to 1.5 eV": 0.51}, "shares_at_the_fermi_level_percent": {"Pd 4d": 78, "Ni 3d": 15, "the rest": 7}, "states_at_the_fermi_level_per_eV_per_atom_of_its_element": {"Ni 3d": 1.01, "Pd 4d": 1.04}}, "ground_state": {"method": "r²SCAN", "program": "our DFT code", "energy_above_hull_meV_per_atom": 2, "magnetic_order": "ferromagnetic"}, "notes_on_the_results": {"notes": ["Within 1.5 eV of the Fermi level the density of states, per eV and atom and averaged over about 0.1 eV, is highest (2.03) at the lower end of that range. Within 1.5 eV of the Fermi level it is lowest (0.24) at +1.30 eV."]}, "run_times": {"this_property": ["Our DFT code, r²SCAN single point with density of states (6 atoms, 507 k-points, 3,456-point k-mesh for the density of states, spin-polarised): 28 s on 16 vCPUs (AMD EPYC)."]}}